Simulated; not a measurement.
{"formula": "TbMnO3", "space_group": "Pnma", "property": "an insulator's onset of absorption, refractive index and limiting solar efficiency", "method": {"name": "an absorption spectrum, starting from the crystal as relaxed in r²SCAN+U (U = 1.7 eV on Mn)", "program": "dft", "settings": {"gap": "own", "wavelength": 589, "thickness": 500}, "run_in": "r²SCAN+U", "by_quantity": ["optical gap: r²SCAN+U with independent particles and r²SCAN+U's gap, where absorption reaches 1 per μm", "birefringence: r²SCAN+U with independent particles and r²SCAN+U's gap, at long wavelengths; in size", "electronic permittivity: r²SCAN+U with independent particles and r²SCAN+U's gap; a mean over directions", "refractive index: r²SCAN+U with independent particles and r²SCAN+U's gap, at long wavelengths; a mean over directions"], "in_general": "Direct transitions are summed as independent particles, usually on r²SCAN's bands, and all are moved by one shift, to the chosen method's least direct gap. Excitons, local fields, phonons and spin–orbit coupling are left out. Abbe numbers are typically a quarter too high, and absorption near the edge is often only half the measured. The DFT code gives the shifted dielectric function and the gap's transitions, from few k-points, since it interpolates by k·p theory. Our own scripts work out the absorption, indices, Kane energy and a film's limiting efficiency under NREL's ASTM G173 spectrum.", "caveats": ["Our PAW files hold the 4f electrons of Tb in the core, as those of a trivalent ion, so its 4f moments and levels are left out unless a method treats that shell by name."]}, "structure": {"cell": {"a": 5.845, "b": 7.403, "c": 5.287}, "sites": [["Tb", "4c", 0.0832, 0.25, 0.4818], ["Mn", "4a", 0, 0, 0], ["O", "4c", 0.4632, 0.25, 0.6119], ["O", "8d", 0.1741, 0.5534, 0.7029]], "relaxed_in": "r²SCAN+U (U = 1.7 eV on Mn)", "starting_structure": "a measured one from the Crystallography Open Database"}, "values": {"photon_energy_at_which_absorption_reaches_1_per_μm_in_eV": "1.32 (0.80 eV above the gap)", "height_of_the_onset_of_absorption_above_the_band_gap_in_eV": 0.8, "Kane_energy_of_the_transition_across_the_least_direct_gap_in_eV": 0.0, "spread_of_the_onset_of_absorption_between_polarisations_in_eV": 0.36, "absorption_coefficient_at_589_nm_in_per_μm": 18.04, "limiting_solar_efficiency_of_a_film_500_nm_thick_in_%": 8.1, "refractive_index_at_589_nm": 2.54, "refractive_index_at_589_nm_if_that_lies_below_the_direct_gap": null, "long-wave_refractive_index_by_independent_particles": 2.47, "electronic_permittivity_by_independent_particles": 6.08, "birefringence_at_589_nm": 0.146, "birefringence_at_589_nm_if_that_lies_below_the_direct_gap": null, "long-wave_birefringence_by_independent_particles": 0.198, "Abbe_number": null}, "notes_on_the_results": {"notes": ["Optical spectrum by independent particles, in the DFT code with r²SCAN+U, without excitons, local fields, phonons or spin–orbit coupling. The least direct gap is the same as in r²SCAN+U, 0.52 eV. That is also its band gap.", "The transition across r²SCAN+U's least direct gap, at a point near k = (0, 0, 0.2), is forbidden or nearly so: its Kane energy 2|p|²/m is under 0.01 eV. No transition at that point up to 3.0 eV higher has a mean Kane energy of 1 eV.", "Averaged over polarisations, absorption reaches 1 per μm (10⁴ cm⁻¹) at 1.32 eV, which is 0.80 eV above the band gap of 0.52 eV, and 10 per μm at 1.84 eV. At 589 nm (2.10 eV) it is 18 per μm. Direct absorption that is under 1 per μm, but can still matter in a thick piece, begins at the least direct gap of 0.52 eV.", "Some polarisation reaches 1 per μm at 1.30 eV, and at 1.66 eV all of them do, a spread of 0.36 eV. By axis, it is first reached at 1.30 eV along a, 1.66 eV along b and 1.34 eV along c.", "Up to 8 eV, the mean ε₂ has a peak of 4.2 at 2.1 eV.", "With the ions held, the mean permittivity is 6.08 in the static limit, for a long-wave index of 2.47 and a birefringence of 0.198. At 589 nm the mean refractive index is 2.54 (2.52 along a, 2.63 along b and 2.48 along c), with a birefringence of 0.146. That photon's energy lies above the direct gap, so the index there is the real part of a complex one, and can change fast with the wavelength. The mean index doesn't rise from 656 nm to 486, where it is 2.80 and 2.02, so it has no Abbe number.", "Sunlight (AM1.5G) offers 66.1 mA/cm² above the band gap of 0.52 eV, of which a film 500 nm thick on a mirror, with no reflection at its front, absorbs 35.5. With only the radiative loss of a perfect absorber with that gap, the film's efficiency would be 8.1%.", "In a magnet one shift for all transitions is crude, and those within an ion's own shell, which colour many such crystals, are missing. The 4f electrons of Tb are held in the core, so every transition from or to them is missing."]}, "run_times": {"this_calculation": ["r²SCAN+U single point with independent-particle optics, 2 runs (20 atoms, 192 k-points, spin-polarised): 27 s (1 k-point for the optics, 66 empty bands) and 12 min (93 empty bands) on 16 vCPUs (AMD EPYC)."]}}